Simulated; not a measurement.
{"formula": "Ca2Pd4Ge3Si", "space_group": "P-4m2", "property": "orbital make-up of the electronic states", "method": {"name": "r²SCAN, with Löwdin's projections of the states", "program": "our DFT code", "known_error": "In our tests on 61 crystals, our DFT code and VASP agreed within 0.05 eV on a centre and 1 point on a share nine times in ten, but another choice of orbitals often changes a share by 10 to 60% of itself, and typically moves a centre by 0.1 eV, or by 0.3 for an early metal's d and 0.7 for a metal's p."}, "notes": ["Our DFT code projects the states on free atoms' orbitals, made orthogonal by Löwdin's method, and our own script averages over energy, so counts and shares are approximate.", "A shell's centre is the mean energy of the middle 80% of its filled states, over all its element's atoms, and its marks are the means around their 10% and 90% points. Its count includes its share of the bonds, so a formally empty shell has one too.", "Energies are from the Fermi level, and states are counted down to −12 eV, or −17 for Ge 4s, Ge 4p and Si 3p. A shell may have gaps between its marks, so its centre is a mean and needn't be a level. Weight in a distant band can pull a mark far out, and the centre too.", "Densities of states are of both spins, and are converged to about 5%, except beside narrow peaks and in dips. Those at the Fermi level are averaged over about 0.1 eV, so beside a steep edge they take in its tail.", "The rest of the states lies in shells that aren't named, such as most elements' outer s, or in no orbital, as between the atoms. Most metals' empty p shells aren't projected on, so their neighbours' counts and shares take in part of that weight.", "The empty d shell of Ca is projected on for the shares, and not for the counts.", "The d shell of Ca is wide enough to take in part of the neighbours' states, so its weight at the Fermi level can be too high."], "values": {"filled_shells": {"Pd 4d": {"electrons_per_atom": 9.3, "centre_eV": -3.82, "lower_mark_eV": -5.4, "upper_mark_eV": -2.1}, "Ge 4s": {"electrons_per_atom": 1.5, "centre_eV": -8.92, "lower_mark_eV": -10.5, "upper_mark_eV": -2.5}, "Ge 4p": {"electrons_per_atom": 3.1, "centre_eV": -3.26, "lower_mark_eV": -5.7, "upper_mark_eV": -0.5}, "Si 3p": {"electrons_per_atom": 3.0, "centre_eV": -3.4, "lower_mark_eV": -7.0, "upper_mark_eV": -0.6}}, "states_at_the_fermi_level_per_eV_per_atom": 0.44, "mean_states_per_eV_per_atom_in_ranges_from_the_fermi_level": {"−1.5 to 0 eV": 0.45, "−0.3 to 0 eV": 0.48, "0 to 0.3 eV": 0.41, "0 to 1.5 eV": 0.38}, "shares_at_the_fermi_level_percent": {"Ge 4p": 36, "Pd 4d": 26, "Ca 3d": 16, "Si 3p": 8, "Ge 4s": 4, "the rest": 10}, "states_at_the_fermi_level_per_eV_per_atom_of_its_element": {"Ca 3d": 0.36, "Pd 4d": 0.28, "Ge 4s": 0.052, "Ge 4p": 0.52, "Si 3p": 0.36}}, "structure": {"cell": {"a": 4.239, "c": 10.254}, "sites": [["Ca", "2g", 0, 0.5, 0.2548], ["Pd", "1a", 0, 0, 0], ["Pd", "1b", 0.5, 0.5, 0], ["Pd", "2g", 0, 0.5, 0.6255], ["Ge", "1c", 0.5, 0.5, 0.5], ["Ge", "2g", 0, 0.5, 0.8689], ["Si", "1d", 0, 0, 0.5]], "relaxed_in": "r²SCAN", "starting_structure": "a calculated one from the Alexandria database"}, "ground_state": {"method": "r²SCAN", "program": "our DFT code", "energy_above_hull_meV_per_atom": 46, "magnetic_order": "none"}, "notes_on_the_results": {"notes": ["Within 1.5 eV of the Fermi level the density of states, per eV and atom and averaged over about 0.1 eV, is highest (0.55) at −0.40 eV. Within 1.5 eV of the Fermi level it is lowest (0.24) at +1.35 eV."]}, "run_times": {"this_property": ["Our DFT code, r²SCAN single point with density of states, 2 runs (10 atoms, 324 k-points, 1,792-point k-mesh for the density of states): 32 to 40 s each on 16 vCPUs (AMD EPYC).", "Of these, the runs added for the analysis of the shells (methods run: r²SCAN) used 11 vCPU-minutes.", "Of these, the runs added for the analysis of the Fermi level (methods run: r²SCAN) used 8.5 vCPU-minutes.", "A calculation may also rest on runs that weren't added for it."]}}